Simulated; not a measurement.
{"formula": "Y4ZrAg5", "space_group": "P4/mmm", "property": "plasma frequency and Fermi velocity", "method": {"name": "r²SCAN", "program": "The DFT code and BoltzTraP2 26.3.1", "known_error": "In our tests on 28 metals, its plasma frequencies missed the measured ones by 13% in the median and were mostly too high, most of all in the magnets Fe and FeSn, at 1.7 and 2.6 times the measured."}, "notes": ["BoltzTraP2 interpolated the bands from 588 irreducible k-points. The sums over the Fermi surface are at 300 K, without spin–orbit coupling. The plasma frequency is Drude's, unscreened. All electrons are taken to have one mean free path λ, which isn't calculated. Correlations that make electrons heavier are left out.", "These are the figures of the magnetic order that is given, and can change much with that order.", "The remaining notes are on the crystal's structure and ground state.", "r²SCAN can give a metal moments that are too large, or that the real one lacks, and can choose the wrong order."], "values": {"plasma_frequency_eV": 4.26, "rms_fermi_velocity_1e5_m_per_s": 5.38, "resistivity_times_mean_free_path_1e-16_ohm_m2": 15.2, "lowest_plasma_frequency_eV": 3.45, "highest_plasma_frequency_eV": 4.61, "resistivity_times_mean_free_path_along_best_axis_1e-16_ohm_m2": 13.1, "resistivity_times_mean_free_path_along_worst_axis_1e-16_ohm_m2": 22.2, "spin_polarisation_of_current_percent": -23}, "structure": {"cell": {"a": 3.594, "c": 17.851}, "sites": [["Y", "2g", 0, 0, 0.1921], ["Y", "2g", 0, 0, 0.3973], ["Zr", "1a", 0, 0, 0], ["Ag", "1d", 0.5, 0.5, 0.5], ["Ag", "2h", 0.5, 0.5, 0.0893], ["Ag", "2h", 0.5, 0.5, 0.295]], "relaxed_in": "r²SCAN", "starting_structure": "a calculated one from the Alexandria database"}, "ground_state": {"method": "r²SCAN", "program": "dft", "energy_above_hull_meV_per_atom": 47, "magnetic_order": "ferromagnetic"}, "notes_on_the_results": {"notes": ["The plasma frequency is 4.61 eV in the ab plane and 3.45 along c, with a root mean square of 4.26.", "The resistivity times λ is 13.1 × 10⁻¹⁶ Ω m² in the ab plane and 22.2 along c, with a harmonic mean of 15.2.", "The mean plasma frequency is 2.64 eV for the majority spin and 3.34 eV for the minority spin, which add in squares. In these sums the two spins have 0.27 and 0.28 states per eV and atom, with root-mean-square velocities of 4.75 and 5.92 × 10⁵ m/s. With one relaxation time, the current's spin polarisation is 23%, in favour of the minority spin."]}, "run_times": {"this_property": ["r²SCAN single point with band energies, 8 runs (10 atoms, 392 k-points, spin-polarised): from 18 s (bands at 45 k-points) to 46 s (bands at 320 k-points) on 16 vCPUs (AMD EPYC), summing to 4.7 min.", "BoltzTraP2, band interpolation and Boltzmann transport, 4 runs (10 atoms, 18 bands): from 9 s (45 irreducible k-points) to 12 s (588 irreducible k-points) on 4 vCPUs (AMD EPYC), summing to 40 s.", "Together these used 77 vCPU-minutes."]}}